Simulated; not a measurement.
{"formula": "Gd3ZnAlS7", "space_group": "P6_3", "property": "surface energy and band edges", "of": {"face": "(1 0 -1 0)", "termination": "half a plane of Zn, with S at 0.80 Å beneath it as cut"}, "method": {"name": "r²SCAN on a slab, with HSE06 for the band edges that are marked so", "program": "dft", "known_error": "Magnets with a gap are untested, and on ten faces of other crystals ionisation energies were on average 0.8 eV too low in r²SCAN and 0.4 eV off in HSE06, and up to 1.7 and 1.1 too low."}, "notes": ["The slab was started in the crystal's magnetic order, and no other was tried at the face.", "The moments are sizes, for each element's outermost atoms, however deep those lie. Each is within a sphere whose radius is about 0.4 of its atom's shortest bond, so a change in that bond at the face changes the value by that alone.", "The cut leaves half of one plane on each side, and a face that ends in a whole plane can have very different values.", "The cut breaks 9.9 Gd–S (2.83 to 3.05 Å) and 3.3 Zn–S (2.23 Å) bonds per nm², for the two new faces together.", "The slab's atoms weren't shaken in DFT, so any distortion that orders the orbitals at the face may have been missed. In our tests with a U on six faces whose ions have a choice of orbitals, shaking lowered two surface energies, by 12 and 23%.", "The slab is bare and stoichiometric. A learned potential (PET-OMat, with Tb for Gd) chose its cut and starting positions, from which r²SCAN relaxed it, with its middle held. A reconstruction may have been missed.", "The remaining notes are on the crystal's structure and ground state.", "The gap in r²SCAN is typically 20 to 30% too narrow, by our tests.", "r²SCAN can choose the wrong magnetic order, or give one to a crystal that really has none."], "caution": "Some of these results are doubtful; see the notes after them.", "structure": {"cell": {"a": 9.785, "c": 6.21}, "sites": [["Gd", "6c", 0.1524, 0.3792, 0], ["Zn", "2a", 0, 0, 0.1602], ["Al", "2b", "1/3", "2/3", 0.4224], ["S", "2b", "1/3", "2/3", 0.7843], ["S", "6c", 0.0948, 0.572, 0.2686], ["S", "6c", 0.1099, 0.2561, 0.5795]], "relaxed_in": "r²SCAN", "starting_structure": "a calculated one from the Materials Project", "slab": {"atoms": 72, "thickness_A": 25.4, "surface_cell": {"a": 6.21, "b": 9.79, "gamma": 90.0}}}, "values": {"surface_energy_J_per_m2": 0.55, "ionisation_energy_eV": 6.09, "electron_affinity_eV": 3.55, "ionisation_energy_hse06_eV": 6.41, "electron_affinity_hse06_eV": 3.18, "gap_at_face_eV": 2.54, "tensile_surface_stress_averaged_over_directions_N_per_m": 0.1, "outer_atoms_move_out_from_slab_middle_A": {"Zn": -0.62}, "moment_within_spheres_of_topmost_atoms_μB": {"Gd": 6.96}, "their_moment_within_spheres_in_the_crystal_μB": {"Gd": 6.98}}, "ground_state": {"method": "r²SCAN", "program": "dft", "energy_above_hull_meV_per_atom": 41, "magnetic_order": "antiferromagnetic", "kind_of_order_is_decided_in_this_method": false}, "notes_on_the_results": {"notes": ["Relaxing forms new Zn–S bonds of 2.31 Å in place of severed ones.", "The surface stress isn't converged with thickness: a thinner slab gives 0.3 N/m.", "The remaining notes are on the crystal's structure and ground state.", "The crystal's relaxation moved far from the starting structure.", "The magnetic order is undecided, since the lowest states are too close to rank with confidence."]}, "run_times": {"this_property": ["The learned potential PET-OMat, first guess at the structure, which DFT may not use (24 atoms): 8 s on 4 vCPUs (AMD EPYC).", "The learned potential PET-OMat, screening and relaxations of candidate slabs, 5 runs: from 73 s (at most 96 atoms, 1 face) to 8.1 min (at most 96 atoms, 12 faces) on 16 vCPUs (AMD EPYC), summing to 19 min.", "r²SCAN relaxation in a fixed cell, 6 runs (spin-polarised, cell with vacuum): from 53 s (48 atoms, 6 k-points, 6 steps) to 8.3 min (120 atoms, 3 k-points, 11 steps) on 16 vCPUs (AMD EPYC), summing to 19 min.", "r²SCAN relaxation in a fixed cell, 2 runs (12 k-points, spin-polarised, cell with vacuum): 6.4 min (96 atoms, 6 steps) and 29 min (144 atoms, 10 steps) on 32 vCPUs (AMD EPYC).", "r²SCAN single point, 17 runs (spin-polarised): from 22 s (24 atoms, 36 k-points) to 12 min (144 atoms, 6 k-points, cell with vacuum) on 16 vCPUs, summing to 50 min.", "r²SCAN single point, 5 runs (spin-polarised): from 4.7 min (48 atoms, 264 k-points) to 40 min (144 atoms, 24 k-points, cell with vacuum) on 32 vCPUs, summing to 89 min.", "r²SCAN single point with band energies, 3 runs (spin-polarised): from 28 s (24 atoms, 36 k-points, bands at 1 k-point) to 12 min (120 atoms, 8 k-points, bands at 17 k-points, cell with vacuum) on 16 vCPUs (AMD EPYC), summing to 16 min.", "r²SCAN single point with band energies (144 atoms, 24 k-points, bands at 14 k-points, spin-polarised, cell with vacuum): 44 min on 32 vCPUs (Intel Xeon).", "HSE06 single point with band energies (24 atoms, 16 k-points, bands at 4 k-points, spin-polarised): 1.9 min on 32 vCPUs (AMD EPYC).", "HSE06 single point (48 atoms, 4 k-points, spin-polarised, cell with vacuum): 2.2 min on 16 vCPUs (AMD EPYC).", "Together these used 119 vCPU-hours.", "These runs were for 6 cuts of its faces together."]}}